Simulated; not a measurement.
{"formula": "Mg6ZnAl", "space_group": "P-6m2", "property": "electric field gradients and quadrupole couplings", "method": {"name": "r²SCAN", "program": "dft", "known_error": "In our tests on 74 crystals, 83 quadrupole couplings of various elements lay typically 10% from the measured ones, and within 25% four times in five, though small ones can be far off."}, "notes": ["The gradients are for atoms at rest. Vzz is the tensor's principal value of largest size. A coupling is the size of eQVzz/h, for the isotope's tabulated quadrupole moment Q (Stone, IAEA, INDC(NDS)-0833, 2021). A site's number counts its element's sites in the structure's order."], "caution": "Some of these results are doubtful; see the notes after them.", "structure": {"cell": {"a": 6.144, "c": 4.928}, "sites": [["Mg", "3j", 0.4973, 0.5027, 0], ["Mg", "3k", 0.8374, 0.1626, 0.5], ["Zn", "1a", 0, 0, 0], ["Al", "1d", "1/3", "2/3", 0.5]], "relaxed_in": "r²SCAN", "starting_structure": "a guess, made by putting other elements into a known structure and scaling its cell"}, "values": {"sites": {"Mg1": {"Vzz_1e21_V_per_m2": -0.22, "asymmetry": 0.32, "isotope": "25Mg", "quadrupole_coupling_size_MHz": 1.08, "highest_NQR_line_MHz": 0.317}, "Mg2": {"Vzz_1e21_V_per_m2": -0.14, "asymmetry": 0.16, "isotope": "25Mg", "quadrupole_coupling_size_MHz": 0.666, "highest_NQR_line_MHz": 0.199}, "Zn": {"Vzz_1e21_V_per_m2": -0.62, "asymmetry": 0.0, "isotope": "67Zn", "quadrupole_coupling_size_MHz": 1.82, "highest_NQR_line_MHz": 0.545}, "Al": {"Vzz_1e21_V_per_m2": -0.19, "asymmetry": 0.0, "Vzz_axis": "along c", "isotope": "27Al", "quadrupole_coupling_size_MHz": 0.676, "highest_NQR_line_MHz": 0.203}}}, "ground_state": {"method": "r²SCAN", "program": "dft", "energy_above_hull_meV_per_atom": 29, "magnetic_order": "none"}, "notes_on_the_results": {"notes": ["At Al, a coarser mesh of k-points changes the gradient by 22%.", "By Löwdin's projections, Al's p orbital along the axis of Vzz holds 1.24 electrons, and the two across it 1.23 each on average. These counts move charge from anions to cations, so they compare only between sites with like neighbours, and to about 0.03 electron. In our tests an imbalance of under 0.2 electron followed the gradient poorly.", "At Mg1, Mg2 and Zn, a coarser mesh of k-points may change the gradient by up to a quarter, or by 0.04 × 10²¹ V/m² where it is small."]}, "run_times": {"this_property": ["r²SCAN single point with electric field gradients (8 atoms, 3,332 k-points): 14 s on 16 vCPUs (AMD EPYC).", "r²SCAN single point with electric field gradients (8 atoms, 1,573 k-points): 28 s on 4 vCPUs (AMD EPYC).", "r²SCAN single point (8 atoms, 640 k-points): 20 s on 4 vCPUs (AMD EPYC).", "Together these used 6.9 vCPU-minutes."]}}